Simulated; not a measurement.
{"material": "Hf0.5Zr0.5O2, as a (011) film at -2% biaxial strain", "series": ["Hf0.5Zr0.5O2, in a cell of 32 formula units, as a film at -2% strain: the film's plane changes", "Hf0.5Zr0.5O2, in a cell of 32 formula units, as a (011) film: the strain changes", "Fluorite oxides, in a cell of 32 formula units, as a (011) film at -2% strain: the host changes"], "method": "Plane-wave PAW DFT in our DFT code, with static nuclei, in a neutral periodic cell of 32 formula units, Hf16Zr16O64. Structures were searched with the learned potential PET-MAD, which also proposed the steps, and relaxed on r²SCAN+rVV10's forces at the k-point (¼, ¼, ¼). Values in r²SCAN, PBEsol and LDA are each relaxed again in that functional, on its own lattice, and HSE06's are single points on the r²SCAN+rVV10 structures. Energies, gaps and charges are taken on four k-points that include Γ, after a search for lower electronic states, which also tries spin in the main method, and in the others if the gap is narrow. A gap is between the last filled and the first empty level there, a defect's included. The smooth cutoff is centred at 570 eV, or 510 eV in HSE06. The film is a bulk cell with no surfaces, whose plane is held at this strain from the same composition's stress-free polar phase (positive is tensile). It can stretch and shear out of that plane. The polar phase's long axis is a, its polar and spacer layers alternate along b, and its polar axis is c. Space groups are those of the pure oxides. Each phase was tested for a plateau by relaxing its atoms further, towards 0.001 eV/Å, and then its cell if they moved, and any fall of over 0.5 meV per formula unit was kept. The cations are in one fixed quasi-random arrangement. Coordinations are Hoppe's effective ones, with their weighted bond lengths. Each rival phase is clamped to the same plane, in the lowest of the orientations that fit it best. The polar phase has the film's named orientation, and is listed again in its own lowest one, which is the fair match for its rivals. Lattices are in the first one's axes. The other methods keep the main one's orientations, which needn't be their lowest, as the functionals differ in how far they favour a denser one. A phase that wasn't found may last in an orientation that fits less well. Two cells' levels are lined up by the mean electrostatic potential at their O atoms. There is no vibrational, surface or interface energy.", "known_errors": ["The checks against measurements give mean differences, for r²SCAN+rVV10 unless another method is named. Our marks were set beforehand. A value's is in brackets, and changes between compositions or stresses have to be within 50% of their size, with 80% going the right way.", "The polar phase's lattice constants, against measured ones of HfO2 with Ce, Y or Zr and of ZrO2: 0.6% off on 16 values (mark 1%). This met our marks.", "The HSE06 gap, against a film of Hf0.5Zr0.5O2: 6% too high on 1 value (mark 10%). This met our marks.", "The tetragonal phase's energy over the monoclinic's at 0 K, against the heats of that change in hot HfO2 and ZrO2: 28% too high on 2 values (mark 30%); the change is 98% off. This missed our marks.", "Whether the dopants with which one lab found a high remanent polarisation (Y, La, Sr, Ba, Nd, Sm and Er) favour polar over monoclinic HfO2, at 6.25%, more than those with a low one (Al, Ga, In, Mg, Co and Ni): 42 of 42 pairs go the right way. This met our marks. The order within either group wasn't tested.", "Which way HfO2's phases move with more Y, Sr, Ba, Mg or Ce, against experiment: 5 of 6 go the right way. This met our marks. The wrong one is Mg's.", "Other dopants weren't checked, nor the effects of vacancies or strain.", "VASP's r²SCAN+rVV10 differs by 6% on 23 energies (of 36 meV per formula unit on average).", "In undoped crystals, on 33 energies (of 47 meV per formula unit on average), the differences from the RPA are 6% for r²SCAN+rVV10, 33% for r²SCAN, 13% for PBEsol, 35% for LDA and 50% for HSE06.", "A doped cell's stress-free phases are searched twice, the second time harder. So a lower form may remain.", "Another quasi-random arrangement of the dopants changed 84 energies between phases by 24% on average, and 28 meV per formula unit at most."], "energy_over_the_polar_phase_meV_per_formula_unit": {"monoclinic (P2₁/c)": {"r²SCAN+rVV10": -34.4, "r²SCAN": -52.1, "PBEsol": -46.4, "LDA": -30.4, "HSE06": -71.8, "methods_agree_on_the_sign": "yes"}, "antipolar orthorhombic (Pbca)": {"r²SCAN+rVV10": -20.5, "r²SCAN": -17.6, "PBEsol": -16.9, "LDA": -17.8, "HSE06": -15.8, "methods_agree_on_the_sign": "yes"}, "tetragonal (P4₂/nmc)": {"r²SCAN+rVV10": 38.8, "r²SCAN": 18.4, "PBEsol": 35.5, "LDA": 21.9, "HSE06": 36.8, "methods_agree_on_the_sign": "yes"}, "best-oriented polar": {"r²SCAN+rVV10": 0.0, "r²SCAN": 0.0, "PBEsol": 0.0, "LDA": 0.0, "HSE06": 0.0, "methods_agree_on_the_sign": "too close to tell"}}, "lowest_of_these": {"r²SCAN+rVV10": "monoclinic", "r²SCAN": "monoclinic", "PBEsol": "monoclinic", "LDA": "monoclinic", "HSE06": "monoclinic"}, "changes": {"from": "Hf0.5Zr0.5O2, as a (011) film at 0% biaxial strain", "the monoclinic (P2₁/c) phase's energy over that of the polar phase in the film's named orientation, in meV per formula unit": {"r²SCAN+rVV10": -99.7, "r²SCAN": -100.3, "PBEsol": -97.4, "LDA": -101.0, "HSE06": -103.3, "methods_agree_on_the_sign": "yes"}, "the antipolar orthorhombic (Pbca) phase's energy over that of the polar phase in the film's named orientation, in meV per formula unit": {"r²SCAN+rVV10": -4.2, "r²SCAN": -5.3, "PBEsol": -3.3, "LDA": -2.2, "HSE06": -5.6, "methods_agree_on_the_sign": "yes"}, "the tetragonal (P4₂/nmc) phase's energy over that of the polar phase in the film's named orientation, in meV per formula unit": {"r²SCAN+rVV10": -19.5, "r²SCAN": -40.9, "PBEsol": -20.4, "LDA": -27.4, "HSE06": -21.1, "methods_agree_on_the_sign": "yes"}, "the best-oriented polar phase's energy over that of the polar phase in the film's named orientation, in meV per formula unit": {"r²SCAN+rVV10": 0.0, "r²SCAN": 0.0, "PBEsol": 0.0, "LDA": 0.0, "HSE06": 0.0, "methods_agree_on_the_sign": "too close to tell"}, "the polar phase's gap, in eV": {"r²SCAN+rVV10": -0.01, "r²SCAN": -0.02, "PBEsol": -0.02, "LDA": -0.01, "HSE06": -0.02, "methods_agree_on_the_sign": "too close to tell"}, "the polar phase's last filled and first empty levels, in eV": {"HSE06": [0.04, 0.03]}}, "phases": {"polar orthorhombic (Pca2₁)": {"search": "PET-MAD relaxed 1 start, of which 1 kept this phase, and r²SCAN+rVV10 refined 1.", "r²SCAN+rVV10": {"a_b_c_A": [5.145, 5.047, 5.054], "angles_deg": [87.8, 90.0, 90.0], "volume_per_cation_site_A3": 32.79, "by_element": {"Hf": {"coordination": 6.8, "bond_A": 2.12, "bader_charge_e": 2.73}, "Zr": {"coordination": 6.8, "bond_A": 2.133, "bader_charge_e": 2.69}, "O": {"coordination": 3.4, "bond_A": 2.125, "bader_charge_e": -1.35}}, "mean_anion_shifts_from_fluorite_A": {"tetragonal_along_a": 0.342, "polar_along_c": 0.296, "antipolar_along_c": 0.285}, "mean_stress_in_the_plane_GPa": -7.9}, "r²SCAN": {"a_b_c_A": [5.161, 5.056, 5.068], "angles_deg": [87.8, 90.0, 90.0]}, "PBEsol": {"a_b_c_A": [5.137, 5.042, 5.049], "angles_deg": [87.7, 90.0, 90.0]}, "LDA": {"a_b_c_A": [5.094, 5.006, 5.007], "angles_deg": [87.7, 90.0, 90.0]}, "gap_eV": {"r²SCAN+rVV10": 4.57, "r²SCAN": 4.56, "PBEsol": 4.01, "LDA": 4.04, "HSE06": 5.7}}, "monoclinic (P2₁/c)": {"search": "PET-MAD relaxed 2 starts, of which 2 kept this phase, and r²SCAN+rVV10 refined 2.", "r²SCAN+rVV10": {"a_b_c_A": [5.145, 5.135, 5.387], "angles_deg": [83.4, 90.0, 90.0], "volume_per_cation_site_A3": 35.35, "by_element": {"Hf": {"coordination": 6.5, "bond_A": 2.128, "bader_charge_e": 2.73}, "Zr": {"coordination": 6.5, "bond_A": 2.14, "bader_charge_e": 2.69}, "O": {"coordination": 3.3, "bond_A": 2.137, "bader_charge_e": -1.35}}, "mean_stress_in_the_plane_GPa": 4.3}, "r²SCAN": {"a_b_c_A": [5.161, 5.145, 5.401], "angles_deg": [83.4, 90.0, 90.0]}, "PBEsol": {"a_b_c_A": [5.137, 5.131, 5.38], "angles_deg": [83.4, 90.0, 90.0]}, "LDA": {"a_b_c_A": [5.094, 5.095, 5.334], "angles_deg": [83.4, 90.0, 90.0]}, "gap_eV": {"r²SCAN+rVV10": 4.52, "r²SCAN": 4.53, "PBEsol": 3.95, "LDA": 3.94, "HSE06": 5.62}, "last_filled_and_first_empty_levels'_shifts_from_the_polar_phase_eV": {"HSE06": [-0.09, -0.18]}}, "antipolar orthorhombic (Pbca)": {"search": "PET-MAD relaxed 5 starts, of which 5 kept this phase, and r²SCAN+rVV10 refined 2.", "r²SCAN+rVV10": {"a_b_c_A": [5.145, 5.018, 5.056], "angles_deg": [88.0, 90.0, 90.0], "volume_per_cation_site_A3": 32.62, "by_element": {"Hf": {"coordination": 6.9, "bond_A": 2.122, "bader_charge_e": 2.73}, "Zr": {"coordination": 6.8, "bond_A": 2.134, "bader_charge_e": 2.69}, "O": {"coordination": 3.4, "bond_A": 2.126, "bader_charge_e": -1.35}}, "mean_stress_in_the_plane_GPa": -7.8}, "r²SCAN": {"a_b_c_A": [5.161, 5.029, 5.07], "angles_deg": [88.1, 90.0, 90.0]}, "PBEsol": {"a_b_c_A": [5.137, 5.014, 5.05], "angles_deg": [88.0, 90.0, 90.0]}, "LDA": {"a_b_c_A": [5.094, 4.978, 5.009], "angles_deg": [88.0, 90.0, 90.0]}, "gap_eV": {"r²SCAN+rVV10": 4.55, "r²SCAN": 4.55, "PBEsol": 3.99, "LDA": 4.0, "HSE06": 5.71}, "last_filled_and_first_empty_levels'_shifts_from_the_polar_phase_eV": {"HSE06": [-0.13, -0.13]}}, "tetragonal (P4₂/nmc)": {"search": "PET-MAD relaxed 3 starts, of which 2 kept this phase, and r²SCAN+rVV10 refined 2.", "r²SCAN+rVV10": {"a_b_c_A": [5.145, 5.048, 5.048], "angles_deg": [87.8, 90.0, 90.0], "volume_per_cation_site_A3": 32.76, "by_element": {"Hf": {"coordination": 6.8, "bond_A": 2.138, "bader_charge_e": 2.74}, "Zr": {"coordination": 6.9, "bond_A": 2.154, "bader_charge_e": 2.7}, "O": {"coordination": 3.4, "bond_A": 2.145, "bader_charge_e": -1.36}}, "mean_stress_in_the_plane_GPa": -4.9}, "r²SCAN": {"a_b_c_A": [5.161, 5.13, 5.13], "angles_deg": [86.3, 90.0, 90.0]}, "PBEsol": {"a_b_c_A": [5.137, 5.04, 5.04], "angles_deg": [87.8, 90.0, 90.0]}, "LDA": {"a_b_c_A": [5.094, 4.999, 4.998], "angles_deg": [87.9, 90.0, 90.0]}, "gap_eV": {"r²SCAN+rVV10": 4.75, "r²SCAN": 4.25, "PBEsol": 4.17, "LDA": 4.15, "HSE06": 5.87}, "last_filled_and_first_empty_levels'_shifts_from_the_polar_phase_eV": {"HSE06": [-0.15, 0.02]}}, "non-polar orthorhombic (Pbcn)": {"search": "PET-MAD relaxed 2 starts, of which 0 kept this phase, and r²SCAN+rVV10 refined 1.", "not_found": "In r²SCAN+rVV10 it relaxed to a structure nearer to the monoclinic phase. It ended 0.08 Å rms from the pure monoclinic phase, with 0 atoms over 0.7 Å from its sites, and 16% of the way to the Pbcn phase. That end lies at -34.5 meV per formula unit from the polar phase."}, "best-oriented polar": {"search": "PET-MAD relaxed 6 starts, of which 6 kept this phase, and r²SCAN+rVV10 refined 3.", "r²SCAN+rVV10": {"a_b_c_A": [5.145, 5.047, 5.054], "angles_deg": [87.8, 90.0, 90.0], "volume_per_cation_site_A3": 32.79, "by_element": {"Hf": {"coordination": 6.8, "bond_A": 2.12, "bader_charge_e": 2.73}, "Zr": {"coordination": 6.8, "bond_A": 2.133, "bader_charge_e": 2.69}, "O": {"coordination": 3.4, "bond_A": 2.125, "bader_charge_e": -1.35}}, "mean_stress_in_the_plane_GPa": -7.9}, "r²SCAN": {"a_b_c_A": [5.161, 5.056, 5.068], "angles_deg": [87.8, 90.0, 90.0]}, "PBEsol": {"a_b_c_A": [5.137, 5.042, 5.049], "angles_deg": [87.7, 90.0, 90.0]}, "LDA": {"a_b_c_A": [5.094, 5.006, 5.007], "angles_deg": [87.7, 90.0, 90.0]}, "gap_eV": {"r²SCAN+rVV10": 4.57, "r²SCAN": 4.56, "PBEsol": 4.01, "LDA": 4.04, "HSE06": 5.7}, "last_filled_and_first_empty_levels'_shifts_from_the_polar_phase_eV": {"HSE06": [0.0, 0.0]}}}, "r²SCAN+rVV10_structure_of_the_polar_phase": {"cell_A": [[10.291, 0.0, 0.0], [-0.002, 10.091, 0.183], [-0.002, 0.213, 10.106]], "fractional_positions": {"Hf": "0.0149 0.0091 0.0011; 0.0149 0.0097 0.5009; 0.9833 0.2405 0.7483; 0.0150 0.5093 0.5015; 0.9840 0.7412 0.2493; 0.2663 0.2420 0.4991; 0.2662 0.7411 0.4987; 0.4837 0.2416 0.2493; 0.4840 0.2415 0.7492; 0.5153 0.5090 0.0012; 0.5150 0.5089 0.5011; 0.4839 0.7405 0.2489; 0.7348 0.0096 0.7513; 0.7661 0.2406 0.9985; 0.7660 0.2413 0.4993; 0.7663 0.7418 0.9996", "Zr": "0.9842 0.2414 0.2490; 0.0133 0.5084 0.0008; 0.9836 0.7423 0.7490; 0.2355 0.0078 0.2514; 0.2351 0.0090 0.7504; 0.2661 0.2416 0.9985; 0.2359 0.5085 0.2516; 0.2354 0.5079 0.7506; 0.2654 0.7410 0.9986; 0.5147 0.0085 0.0012; 0.5140 0.0092 0.5008; 0.4847 0.7411 0.7486; 0.7356 0.0084 0.2510; 0.7353 0.5080 0.2513; 0.7355 0.5074 0.7513; 0.7662 0.7419 0.4987", "O": "0.1307 0.1457 0.1256; 0.1192 0.1473 0.3769; 0.1300 0.1484 0.6252; 0.1177 0.1471 0.8754; 0.0654 0.4136 0.1844; 0.1828 0.4135 0.4355; 0.0644 0.4130 0.6839; 0.1836 0.4137 0.9348; 0.1304 0.6473 0.1270; 0.1190 0.6482 0.3767; 0.1312 0.6470 0.6251; 0.1185 0.6466 0.8759; 0.0652 0.9128 0.1835; 0.1837 0.9136 0.4358; 0.0646 0.9148 0.6833; 0.1836 0.9143 0.9343; 0.3829 0.1069 0.1270; 0.3675 0.1084 0.3764; 0.3820 0.1081 0.6261; 0.3684 0.1071 0.8758; 0.3143 0.3394 0.1814; 0.4341 0.3419 0.4298; 0.3140 0.3389 0.6804; 0.4356 0.3414 0.9293; 0.3831 0.6060 0.1261; 0.3683 0.6072 0.3766; 0.3821 0.6062 0.6250; 0.3685 0.6056 0.8765; 0.3150 0.8391 0.1816; 0.4350 0.8402 0.4297; 0.3137 0.8397 0.6795; 0.4349 0.8404 0.9305; 0.6310 0.1483 0.1262; 0.6190 0.1490 0.3763; 0.6310 0.1481 0.6266; 0.6198 0.1479 0.8756; 0.5649 0.4134 0.1836; 0.6831 0.4132 0.4352; 0.5645 0.4132 0.6834; 0.6834 0.4127 0.9353; 0.6305 0.6476 0.1259; 0.6182 0.6470 0.3760; 0.6309 0.6460 0.6258; 0.6190 0.6469 0.8772; 0.5656 0.9129 0.1850; 0.6840 0.9146 0.4352; 0.5654 0.9149 0.6853; 0.6846 0.9134 0.9337; 0.8821 0.1061 0.1250; 0.8679 0.1070 0.3770; 0.8816 0.1056 0.6260; 0.8678 0.1056 0.8759; 0.8143 0.3401 0.1784; 0.9336 0.3416 0.4314; 0.8136 0.3382 0.6807; 0.9344 0.3396 0.9286; 0.8821 0.6076 0.1267; 0.8691 0.6066 0.3766; 0.8825 0.6059 0.6263; 0.8665 0.6076 0.8771; 0.8139 0.8389 0.1816; 0.9356 0.8418 0.4298; 0.8134 0.8407 0.6821; 0.9353 0.8404 0.9330"}}, "notes_on_the_results": {"doubts": ["Of the Hf and Zr that could have eight bonds in the tetragonal cell, fewer keep them in r²SCAN (0%) than in r²SCAN+rVV10 (100%). So that cell has distorted there, and part of the difference between the functionals is one of structure."]}, "run_times": ["one phase's search with PET-MAD, and its r²SCAN+rVV10 relaxations in our DFT code, 5 runs (96 atoms): 59 to 85 s each on 4 vCPUs (AMD EPYC).", "tighter r²SCAN+rVV10 relaxations of the phases in our DFT code, 6 runs (96 atoms): 58 to 124 s each on 8 vCPUs (AMD EPYC 9755, Intel Xeon).", "one phase's r²SCAN+rVV10 relaxations in our DFT code as a clamped film, with starts and steps from PET-MAD, 6 runs (96 atoms): 66 to 210 s each on 8 vCPUs (AMD EPYC 9755, Intel Xeon).", "r²SCAN+rVV10 single points in our DFT code, with a search for lower electronic states and Bader charges (96 atoms): 1,751 s on 8 vCPUs (AMD EPYC 9755).", "the phases, bands and saddle relaxed again in r²SCAN, in our DFT code, with steps from PET-MAD (96 atoms): 4,085 s on 8 vCPUs (Intel Xeon 6975P-C).", "tighter r²SCAN relaxations of the phases in our DFT code (96 atoms): 314 s on 8 vCPUs (AMD EPYC 9755).", "r²SCAN single points in our DFT code, with a search for lower electronic states (96 atoms): 788 s on 8 vCPUs (AMD EPYC 9755).", "the phases, bands and saddle relaxed again in PBEsol, in our DFT code, with steps from PET-MAD (96 atoms): 1,576 s on 8 vCPUs (AMD EPYC 9755).", "tighter PBEsol relaxations of the phases in our DFT code (96 atoms): 199 s on 8 vCPUs (AMD EPYC 9755).", "PBEsol single points in our DFT code, with a search for lower electronic states (96 atoms): 181 s on 8 vCPUs (AMD EPYC 9755).", "the phases, bands and saddle relaxed again in LDA, in our DFT code, with steps from PET-MAD (96 atoms): 1,607 s on 8 vCPUs (AMD EPYC 9755).", "tighter LDA relaxations of the phases in our DFT code (96 atoms): 165 s on 8 vCPUs (AMD EPYC 9755).", "LDA single points in our DFT code, with a search for lower electronic states (96 atoms): 233 s on 8 vCPUs (AMD EPYC 9755).", "HSE06 single points in our DFT code, with a search for lower electronic states (96 atoms): 71 s on one H100."]}